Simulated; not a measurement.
{"formula": "Ra2RuF8", "space_group": "C2/m", "property": "relaxed structure and formation energy", "method": {"name": "r²SCAN", "program": "dft", "known_error": "On oxides and halides in our tests, it missed measured formation enthalpies by 0.07 eV per atom and volumes by 1% on average."}, "notes": ["The values with spin–orbit coupling rest on a further run, with no atom moved and the spins started along c. All the others leave it out.", "The hull is built from a list of measured and predicted phases of these elements, in the same method. Most of those were relaxed by a learned potential and then loosely by DFT, which in a few left the potential's cell as it was.", "In our tests the cohesive energies of 22 transition metals missed by 0.4 eV per atom on average, and a compound carries its elements' errors in proportion.", "A label such as F1 counts that element's sites, in the structure's order.", "The formation energy is relative to bcc Ra, hcp Ru and F₂ molecules.", "Our list of phases has no other structure of this formula, so none was compared.", "Nearly all the compounds of Ra from which the hull is built are copies of like elements' compounds, so a missing competing phase is likelier than usual.", "Radium has no stable isotope, so this crystal is radioactive.", "Its gap is called direct or indirect in the zone of the magnetic cell, which is twice as large as the crystal's primitive cell and folds its bands.", "The magnetic orders were compared without spin–orbit coupling, which is strong on Ru, and can change which is lowest.", "r²SCAN can choose the wrong magnetic order, or give one to a crystal that really has none."], "caution": "Some of these results are doubtful; see the notes after them.", "structure": {"cell": {"a": 10.957, "b": 8.15, "c": 5.064, "beta": 109.93}, "sites": [["Ra", "4i", 0.3338, 0, 0.6398], ["Ru", "2a", 0, 0, 0], ["F", "4i", 0.1039, 0, 0.7739], ["F", "4i", 0.4103, 0, 0.1948], ["F", "8j", 0.1154, 0.1665, 0.2384]], "relaxed_in": "r²SCAN", "before_relaxation": {"source": "a guess, made by putting other elements into another crystal's structure, with its cell estimated from like compounds, by learned potentials and a fit to DFT's volumes", "space_group": "C2/m", "cell": {"a": 10.846, "b": 7.98, "c": 4.97, "beta": 111.9}, "sites": [["Ra", "4i", 0.3274, 0, 0.6242], ["Ru", "2a", 0, 0, 0], ["F", "4i", 0.1259, 0, 0.8108], ["F", "4i", 0.4097, 0, 0.1914], ["F", "8j", 0.1136, 0.1772, 0.2631]]}}, "values": {"formation_energy_eV_per_atom": -3.169, "energy_above_hull_meV_per_atom": 47, "cohesive_energy_eV_per_atom": 4.65, "band_gap_eV": 0.95, "gap_is_direct": true, "least_direct_gap_eV": 0.95, "density_g_per_cm3": 5.51, "volume_Å3_per_atom": 19.33, "magnetic_order": "antiferromagnetic", "kind_of_order_is_decided_in_this_method": false, "net_moment_μB_per_formula_unit": 0.0, "formation_energy_with_spin_orbit_eV_per_atom": -3.168, "band_gap_with_spin_orbit_eV": 0.89, "dimensions_of_bonding": 3, "is_polar": false, "nearest_neighbours_Å": {"Ru–F": 1.87, "Ra–F": 2.64}, "neighbours": {"Ra": "8 F at 2.64 to 2.90 Å [RaF₈ triangular dodecahedron]", "Ru": "6 F (2 at 1.87 and 4 at 1.96 Å) [RuF₆ octahedron]", "F1": "1 Ru at 1.87 Å and 1 Ra at 2.82 Å", "F2": "3 Ra (1 at 2.64, 1 at 2.65 and 1 at 2.66 Å)", "F3": "1 Ru at 1.96 Å and 2 Ra at 2.80 and 2.90 Å"}, "shortest_distances_of_other_pairs_Å": {"Ra–Ru": 3.97}, "lowest_mixture_of_other_formulas": [{"formula": "RaRuF6", "space_group": "R-3m", "share_of_atoms": 0.727, "formation_energy_eV_per_atom": -2.895, "structure_is_by_analogy": true}, {"formula": "RaF2", "space_group": "Fm-3m", "share_of_atoms": 0.273, "formation_energy_eV_per_atom": -4.072}], "energy_above_that_mixture_meV_per_atom": 47}, "notes_on_the_results": {"notes": ["DFT reaches this structure both by itself and after a learned potential has taken the relaxation's first steps. No distortion of lower symmetry was looked for, except any that an order of spins or orbitals brings, so the crystal may be unstable against one.", "The lowest orders that were compared lie within 1 meV per magnetic atom of each other, so in this method the crystal would order only below about 10 K, if at all, unless other pairs of spins couple more strongly.", "Through its 8 F, Ra shares edges with 4 Ra and 1 Ru, and corners with 2 Ra and 3 Ru. Through its 6 F, Ru shares edges with 2 Ra, and corners with 6 Ra.", "The magnetic order is undecided, since the lowest states are too close to rank with confidence.", "The gap depends on the order: in r²SCAN and on the same k-points, another state, with a net moment of 2.0 μB per formula unit, has a gap that is 0.06 eV narrower.", "Without a U, the gap in r²SCAN of a compound with moments on an open d shell can be several times too narrow."]}, "run_times": {"relaxation_and_ground_state": ["The learned potential PET-MAD, first guess at the structure, which DFT may not use (11 atoms): 17 s on 4 vCPUs (AMD EPYC).", "r²SCAN single point, 7 runs (11 atoms): from 11 s (96 k-points, light settings) to 28 s (96 k-points, spin-polarised, light settings) on 4 vCPUs (AMD EPYC), summing to 2.6 min.", "r²SCAN single point, 10 runs (spin-polarised): from 19 s (11 atoms, 256 k-points) to 78 s (22 atoms, 112 k-points) on 16 vCPUs, summing to 5.1 min.", "r²SCAN relaxation, 3 runs (11 atoms, spin-polarised): from 24 s (96 k-points, 2 steps) to 2.3 min (96 k-points, 14 steps) on 16 vCPUs (Intel Xeon), summing to 3.5 min.", "r²SCAN single point with band energies, 3 runs (22 atoms, spin-polarised): from 43 s (36 k-points, bands at 13 k-points) to 2.7 min (112 k-points, bands at 191 k-points) on 16 vCPUs, summing to 4.5 min.", "r²SCAN+SOC single point with band energies (22 atoms, 36 k-points, bands at 13 k-points): 5.5 min on 16 vCPUs (Intel Xeon).", "Together these used 5.1 vCPU-hours."]}}